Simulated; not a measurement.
{"formula": "IrAl3", "space_group": "Cmcm", "property": "orbital make-up of the electronic states", "method": {"name": "r²SCAN, with Löwdin's projections of the states", "program": "our DFT code", "known_error": "In our tests on 61 crystals, our DFT code and VASP agreed within 0.05 eV on a centre and 1 point on a share nine times in ten, but another choice of orbitals often changes a share by 10 to 60% of itself, and typically moves a centre by 0.1 eV, or by 0.3 for an early metal's d and 0.7 for a metal's p."}, "notes": ["Our DFT code projects the states on free atoms' orbitals, made orthogonal by Löwdin's method, and our own script averages over energy, so counts and shares are approximate.", "A shell's centre is the mean energy of the middle 80% of its filled states, over all its element's atoms, and its marks are the means around their 10% and 90% points. Its count includes its share of the bonds, so a formally empty shell has one too.", "Energies are from the Fermi level, and states are counted down to −12 eV, or −17 for Al 3p. A shell may have gaps between its marks, so its centre is a mean and needn't be a level. Weight in a distant band can pull a mark far out, and the centre too.", "Densities of states are of both spins, and are converged to about 5%, except beside narrow peaks and in dips. Those at the Fermi level are averaged over about 0.1 eV, so beside a steep edge they take in its tail.", "The rest of the states lies in shells that aren't named, such as most elements' outer s, or in no orbital, as between the atoms. Most metals' empty p shells aren't projected on, so their neighbours' counts and shares take in part of that weight.", "These states are calculated without spin–orbit coupling, which would split Ir 5d."], "caution": "The crystal's structure or ground state is in some doubt; see the notes after the results.", "values": {"filled_shells": {"Ir 5d": {"electrons_per_atom": 8.2, "centre_eV": -3.91, "lower_mark_eV": -6.1, "upper_mark_eV": -1.9}, "Al 3p": {"electrons_per_atom": 2.1, "centre_eV": -4.68, "lower_mark_eV": -9.0, "upper_mark_eV": -1.2}}, "states_at_the_fermi_level_per_eV_per_atom": 0.19, "mean_states_per_eV_per_atom_in_ranges_from_the_fermi_level": {"−1.5 to 0 eV": 0.27, "−0.3 to 0 eV": 0.19, "0 to 0.3 eV": 0.2, "0 to 1.5 eV": 0.28}, "shares_at_the_fermi_level_percent": {"Al 3p": 48, "Ir 5d": 31, "the rest": 21}, "states_at_the_fermi_level_per_eV_per_atom_of_its_element": {"Ir 5d": 0.24, "Al 3p": 0.12}}, "structure": {"cell": {"a": 2.99, "b": 9.481, "c": 8.42}, "sites": [["Ir", "4c", 0, 0.2398, 0.25], ["Al", "4c", 0, 0.9621, 0.25], ["Al", "8f", 0, 0.3654, 0.5323]], "relaxed_in": "r²SCAN", "starting_structure": "a calculated one from the Alexandria database"}, "ground_state": {"method": "r²SCAN", "program": "our DFT code", "energy_above_hull_meV_per_atom": 69, "magnetic_order": "none"}, "notes_on_the_results": {"notes": ["Within 1.5 eV of the Fermi level the density of states, per eV and atom and averaged over about 0.1 eV, is highest (0.58) at +1.35 eV. Within 1.5 eV of the Fermi level it is lowest (0.18) at +0.65 eV.", "The remaining notes are on the crystal's structure and ground state.", "The crystal lies 69 meV per atom above another structure of this formula, one from the Materials Project in space group P6_3/mmc."]}, "run_times": {"this_property": ["Our DFT code, r²SCAN single point with density of states (8 atoms, 720 k-points, 4,232-point k-mesh for the density of states): 17 s on 16 vCPUs (Intel Xeon)."]}}